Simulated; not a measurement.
{"formula": "In3ThCl7", "space_group": "Cm", "property": "electric field gradients and quadrupole couplings", "method": {"name": "r²SCAN+rVV10", "program": "dft", "known_error": "In our tests on 74 crystals, 83 quadrupole couplings of various elements lay typically 10% from the measured ones, and within 25% four times in five, though small ones can be far off."}, "notes": ["The gradients are for atoms at rest. Vzz is the tensor's principal value of largest size. A coupling is the size of eQVzz/h, for the isotope's tabulated quadrupole moment Q (Stone, IAEA, INDC(NDS)-0833, 2021). A site's number counts its element's sites in the structure's order.", "Spin–orbit coupling is left out, which can move the gradients at and beside In and Th. In our tests it moved some heavy elements' by next to nothing, and Bi's in Bi₂Se₃ by over half.", "We haven't compared a gradient at Th with measurement, so the known error doesn't cover it.", "The remaining notes are on the crystal's structure and ground state.", "The gap of a halide in r²SCAN+rVV10 is typically 25 to 35% too narrow, by our tests."], "caution": "Some of these results are doubtful; see the notes after them.", "values": {"sites": {"In1": {"Vzz_1e21_V_per_m2": -1.31, "asymmetry": 0.39, "isotope": "115In", "quadrupole_coupling_size_MHz": 24.4, "highest_NQR_line_MHz": 4.01}, "In2": {"Vzz_1e21_V_per_m2": -4.72, "asymmetry": 0.41, "isotope": "115In", "quadrupole_coupling_size_MHz": 88.1, "highest_NQR_line_MHz": 14.5}, "Th": {"Vzz_1e21_V_per_m2": 5.81, "asymmetry": 0.29, "isotope": "229Th", "quadrupole_coupling_size_MHz": 437, "highest_NQR_line_MHz": 129}, "Cl1": {"Vzz_1e21_V_per_m2": -5.29, "asymmetry": 0.12, "Vzz_axis": "at 86° to its shortest bond (to Th)", "isotope": "35Cl", "quadrupole_coupling_size_MHz": 10.4, "highest_NQR_line_MHz": 5.24}, "Cl2": {"Vzz_1e21_V_per_m2": 4.74, "asymmetry": 0.27, "Vzz_axis": "along its bonds to In and Th", "isotope": "35Cl", "quadrupole_coupling_size_MHz": 9.37, "highest_NQR_line_MHz": 4.74}, "Cl3": {"Vzz_1e21_V_per_m2": -3.54, "asymmetry": 0.82, "Vzz_axis": "along b", "isotope": "35Cl", "quadrupole_coupling_size_MHz": 6.98, "highest_NQR_line_MHz": 3.87}, "Cl4": {"Vzz_1e21_V_per_m2": -4.19, "asymmetry": 0.66, "Vzz_axis": "at 87° to its shortest bond (to Th)", "isotope": "35Cl", "quadrupole_coupling_size_MHz": 8.28, "highest_NQR_line_MHz": 4.43}, "Cl5": {"Vzz_1e21_V_per_m2": 2.98, "asymmetry": 0.28, "Vzz_axis": "at 17° to its shortest bond (to Th)", "isotope": "35Cl", "quadrupole_coupling_size_MHz": 5.88, "highest_NQR_line_MHz": 2.98}}}, "structure": {"cell": {"a": 10.801, "b": 9.206, "c": 8.877, "beta": 129.11}, "sites": [["In", "2a", 0, 0, 0], ["In", "4b", 0.0067, 0.3031, 0.3899], ["Th", "2a", 0.4217, 0, 0.8337], ["Cl", "2a", 0.1017, 0, 0.4734], ["Cl", "2a", 0.2532, 0, -0.0395], ["Cl", "2a", 0.64, 0, 0.7791], ["Cl", "4b", 0.1196, 0.3185, 0.1489], ["Cl", "4b", 0.3626, 0.2751, 0.67]], "relaxed_in": "r²SCAN+rVV10", "starting_structure": "a calculated one from the Alexandria database"}, "ground_state": {"method": "r²SCAN+rVV10", "program": "dft", "energy_above_hull_meV_per_atom": 50, "magnetic_order": "none"}, "notes_on_the_results": {"notes": ["By Löwdin's projections, Cl1's p orbital along the axis of Vzz holds 1.88 electrons, and the two across it 1.76 each on average; Cl2's p orbital along the axis of Vzz holds 1.70 electrons, and the two across it 1.84 each on average; Cl4's p orbital along the axis of Vzz holds 1.84 electrons, and the two across it 1.77 each on average. These counts move charge from anions to cations, so they compare only between sites with like neighbours, and to about 0.03 electron. In our tests an imbalance of under 0.2 electron followed the gradient poorly.", "Where the asymmetry is near 1, Vzz's sign and axis say little.", "The remaining notes are on the crystal's structure and ground state.", "The crystal's relaxation moved far from the starting structure."]}, "run_times": {"this_property": ["r²SCAN+rVV10 single point with electric field gradients (11 atoms, 120 k-points): 34 s on 16 vCPUs (Intel Xeon).", "r²SCAN+rVV10 single point (11 atoms, 120 k-points): 39 s on 16 vCPUs (Intel Xeon).", "Together these used 19 vCPU-minutes."]}}